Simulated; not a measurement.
{"formula": "SrCdB2O5", "space_group": "C2/c", "property": "large polarons", "method": {"name": "r²SCAN, by Fröhlich's model and Feynman's solution of it, from the band masses, the Born charges and the vibrations at Γ", "program": "dft", "known_error": "In our tests on six simple semiconductors and halides, the electrons' coupling lay within 20% of the value that follows from measurements in five (listed by Devreese, arXiv:cond-mat/0004497) and was half of it in CuCl (whose measured phonon we took from memory), and holes, edges of d or f bands and compounds of Pb, Bi or Po weren't tested."}, "notes": ["Masses are in electron masses, at the polar phonons' energy from each band edge, and α is the Fröhlich coupling. The model leaves out short-range forces, which can trap a carrier whatever its α.", "Here k is in the reciprocal vectors of the cell that is given.", "The remaining notes are on the crystal's structure and ground state.", "The gap in r²SCAN is typically 20 to 30% too narrow, by our tests."], "caution": "Some of these results are doubtful; see the notes after them.", "values": {"electron_frohlich_coupling": 2.48, "electron_polaron_binding_meV": 139, "electron_polaron_mass_m_e": 0.8, "hole_frohlich_coupling": null, "hole_polaron_binding_meV": null, "hole_polaron_mass_m_e": null, "mean_longitudinal_polar_phonon_meV": 54}, "structure": {"cell": {"a": 7.64, "b": 10.175, "c": 11.148, "beta": 99.21}, "sites": [["Sr", "4e", 0, 0.1311, 0.25], ["Sr", "4e", 0, 0.684, 0.25], ["Cd", "8f", 0.1635, 0.4017, 0.4429], ["B", "8f", 0.0928, 0.1361, 0.004], ["B", "8f", 0.228, 0.4035, 0.1688], ["O", "8f", 0.0612, 0.195, 0.4763], ["O", "8f", 0.1122, 0.1155, 0.8809], ["O", "8f", 0.1207, 0.4941, 0.6269], ["O", "8f", 0.2078, 0.3216, 0.2606], ["O", "8f", 0.2185, 0.0961, 0.0963]], "relaxed_in": "r²SCAN", "starting_structure": "a measured one from the Crystallography Open Database"}, "ground_state": {"method": "r²SCAN", "program": "dft", "energy_above_hull_meV_per_atom": 0, "magnetic_order": "none"}, "notes_on_the_results": {"notes": ["ε∞ is 3.10 and ε₀ is 8.90, and 1/ε∞ − 1/ε₀, as a mean over directions, is 0.209. The longitudinal polar modes that screen most lie between 27 and 176 meV. One mean stands for them only roughly.", "Electrons, at Γ: the conductivity mass is 0.49, and α uses ⟨√m⟩² = 0.49. Summed over the polar modes, α is 2.48, and with a mean phonon of 54 meV the length √(ħ/2mω) is 12.0 Å. The polaron is bound by 139 meV, and its mass is 0.80.", "Holes, at a point near k = (0.77, 0, −0.08): the conductivity mass is 4.5, and α uses ⟨√m⟩² = 5.5. Summed over the polar modes, α is 8.41, and with a mean phonon of 54 meV the length √(ħ/2mω) is 3.6 Å. The polaron is bound by 559 meV, and its mass is 510. With the band's anisotropy, the coupling is taken to add to the polaron's mass as α = 10.02 would in a round band. By direction and band, the masses run from about 2.7 to 21 or more, so one mass stands for them only roughly. The polaron's binding and mass are unsure, since so strongly coupled a carrier may well trap itself and hop, which a large polaron's model doesn't describe. None of these numbers for the holes counts as a value, since in r²SCAN another valley at a point near k = (0.17, 0, 0.09), or a flat stretch of the band, lies within 0.05 eV of their edge, and the model leaves that out."]}, "run_times": {"this_property": ["r²SCAN DFPT Γ-point phonons, permittivity and Born charges with their ground state (36 atoms, 24 k-points, further k-points of its own for the field's response): 1.8 min on 16 vCPUs (Intel Xeon).", "r²SCAN single point with band energies, 4 runs (36 atoms, 24 k-points): from 12 s (bands at 10 k-points) to 79 s (bands at 197 k-points) on 16 vCPUs (Intel Xeon), summing to 2.7 min.", "r²SCAN single point with band energies (36 atoms, 24 k-points, bands at 1 k-point): 19 s on 4 vCPUs (Intel Xeon).", "Together these used 72 vCPU-minutes."]}}